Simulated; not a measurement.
{"formula": "C9H14CuF3O3S", "space_group": "P-1", "property": "effective masses", "method": {"name": "r²SCAN+rVV10 without spin–orbit coupling or phonons, as the bare bands' conductivity masses, averaged over each edge's carriers at 300 K", "program": "The DFT code and BoltzTraP2 26.3.1"}, "notes": ["A carrier's mass is the harmonic mean over directions.", "The distance to the next band is the least at one k-point, among the states within 0.1 eV of the edge.", "A density-of-states mass gives the effective density of states at 300 K, and can lie under the conductivity mass where a band isn't parabolic.", "Values are capped at 50 mₑ. A heavier mass is only rough, and the interpolation's noise can make it far too light.", "Coordinates of k are in the reciprocal axes of the conventional cell.", "The remaining notes are on the crystal's structure and ground state.", "r²SCAN binds monovalent Cu in oxides too weakly against divalent Cu and the metal, by about 0.1 eV for each Cu atom in our test against measurement. So it makes Cu₂O unstable against CuO and Cu, though the real one is stable.", "r²SCAN+rVV10 puts Cu's and Ag's filled d levels too high, so such a compound's gap is typically 0.6 to 1.1 eV too narrow, and can close."], "caution": "Some of these results are doubtful; see the notes after them.", "structure": {"cell": {"a": 4.962, "b": 10.735, "c": 11.194, "alpha": 89.83, "beta": 78.53, "gamma": 82.31}, "sites": [["Cu", "2i", 0.1464, 0.1237, 0.4107], ["H", "2i", 0.0602, 0.6758, 0.0537], ["H", "2i", 0.0262, 0.4935, 0.1958], ["H", "2i", 0.1235, 0.8826, 0.9691], ["H", "2i", 0.1467, 0.6775, 0.6236], ["H", "2i", 0.1737, 0.6664, 0.8959], ["H", "2i", 0.2062, 0.8702, 0.7176], ["H", "2i", 0.1922, 0.0029, 0.1441], ["H", "2i", 0.2164, 0.1226, 0.9512], ["H", "2i", 0.2543, 0.4484, 0.9785], ["H", "2i", 0.3011, 0.3999, 0.3507], ["H", "2i", 0.3847, 0.4982, 0.1604], ["H", "2i", 0.3935, 0.1262, 0.1385], ["H", "2i", 0.4442, 0.3115, 0.0181], ["H", "2i", 0.4648, 0.2816, 0.2431], ["C", "2i", -0.0021, 0.1606, 0.2607], ["C", "2i", 0.0054, 0.3004, 0.0321], ["C", "2i", 0.0336, 0.2714, 0.3159], ["C", "2i", 0.0674, 0.1571, 0.0341], ["C", "2i", 0.1814, 0.1052, 0.1451], ["C", "2i", 0.2275, 0.4346, 0.1694], ["C", "2i", 0.2459, 0.3729, 0.0444], ["C", "2i", 0.2715, 0.345, 0.2733], ["C", "2i", 0.4068, 0.7315, 0.3071], ["O", "2i", 0.2517, 0.9392, 0.4408], ["O", "2i", 0.3351, 0.0695, 0.7222], ["O", "2i", 0.324, 0.1947, 0.5373], ["S", "2i", 0.484, 0.1331, 0.6227], ["F", "2i", 0.2691, 0.6625, 0.391], ["F", "2i", 0.2455, 0.7713, 0.2291], ["F", "2i", 0.3669, 0.3404, 0.7532]], "relaxed_in": "r²SCAN+rVV10", "starting_structure": "a measured one from the Crystallography Open Database"}, "values": {"electron_mass_mₑ": 9.8, "electron_masses_by_direction_mₑ": {"at 15° from c": 5.1, "at 8° from [110]": 14, "at 27° from the normal to the bc plane": 29}, "electron_density_of_states_mass_mₑ": 7.1, "effective_density_of_conduction_states_at_300_K_per_cm3": 4.8e+20, "conduction_bottom_at": "zone-boundary point k = (0, 0.5, −0.5)", "distance_to_the_next_conduction_band_eV": 0.03, "hole_mass_mₑ": "over 50", "hole_masses_by_direction_mₑ": {"at 2° from a": 33, "at 19° from the normal to the ab plane": "over 50", "at 18° from the normal to the ac plane": "over 50"}, "hole_density_of_states_mass_mₑ": 24, "effective_density_of_valence_states_at_300_K_per_cm3": 2.9e+21, "valence_top_at": "near k = (0.42, −0.06, 0.5)", "distance_to_the_next_valence_band_eV": 0.0}, "ground_state": {"method": "r²SCAN+rVV10", "program": "dft", "energy_above_hull_meV_per_atom": 240, "magnetic_order": "none"}, "notes_on_the_results": {"notes": ["Holes, whose edge lies at a point near k = (0.42, −0.06, 0.5): 32.8 mₑ at 2° from a, 100 at 19° from the normal to the ab plane and 480 at 18° from the normal to the ac plane, with a harmonic mean of 71. Their density-of-states mass, with all bands and valleys, is 23.9 mₑ. At the edge's own wavevector, the next band lies 0.03 eV lower. Among the states within 0.1 eV of the edge, that vertical distance falls to zero.", "HSE06 puts the valence top at zone-boundary point k = (0.5, 0, 0), so the holes' masses may differ from these.", "The remaining notes are on the crystal's structure and ground state.", "Its volume ends 6% smaller than in the measured structure from which it began. The calculation leaves out thermal and zero-point expansion."], "on_the_method": {"known_error": "We have no test on bands as narrow as its electrons' and holes', whose masses depend strongly on the functional, and whose real carriers often hop as small polarons."}}, "run_times": {"this_property": ["r²SCAN+rVV10 single point with band energies, 5 runs (62 atoms, 20 k-points): from 10 s (bands at 1 k-point) to 92 s (bands at 320 k-points) on 16 vCPUs (AMD EPYC), summing to 4.7 min.", "BoltzTraP2, band interpolation and Boltzmann transport (62 atoms, 7 bands, 232 irreducible k-points): 4 s on 4 vCPUs (Intel Xeon).", "Together these used 76 vCPU-minutes."]}}